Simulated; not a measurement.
{"series": "desorption of a group V dimer, as the crystal changes (reaction: 2 P (top layer) → P₂(g) + a dimer vacancy; face: (001)-2×1; cover of the other sites: none; top layers: one whole layer of the element that leaves; at the two atoms of one dimer (bare P and bare P))", "what_changes": "the crystal", "about": "These values are gathered from the members' own records, and the series may have further members that aren't given here. A pair of members is compared in the methods that have both. The methods disagree on it if two put it in opposite orders, each by more than any stated margin, and it's otherwise too close to tell if one is within that margin. Signs are counted likewise. A percentage is null where the mean size is within the margin. Agreement between methods doesn't show that they're right.", "quantities": [{"quantity": "the largest rise on the whole way from the reactants to the products, any desorption included, in eV", "methods_and_checks": ["Plane-wave PAW DFT on slabs in the DFT code, with no zero-point terms. A learned potential proposed the structures, r²SCAN+rVV10 converged them, and any other method is a single point on those. This sort of step hasn't been checked against measurements. Where 17 of our saddles' energies from the gas were set against experiments, mostly for small molecules on silicon and metals, r²SCAN+rVV10 was off by 0.38 eV on average (70% of their mean size), and too low in 16. On the same structures the error was 0.30 eV (55%) in rev-vdW-DF2, 0.28 eV (51%) in RPBE. RPBE has no dispersion term, so can put a state that dispersion binds, as it does a large adsorbed molecule, far too high. The methods' agreement is therefore also counted without it."], "members": [{"member": "Ge", "note": "No saddle was found. Its own record lists a doubt.", "r²SCAN+rVV10": 4.64, "HSE06-D3(BJ)": 4.93, "rev-vdW-DF2": 4.43, "RPBE": 3.78}, {"member": "Si", "note": "No saddle was found. Its own record lists a doubt.", "r²SCAN+rVV10": 5.81, "HSE06-D3(BJ)": 6.1, "rev-vdW-DF2": 5.73, "RPBE": 5.02}], "agreement": {"margin": 0.03, "all methods but RPBE": {"on_each_member's_sign": {"agree": 2, "disagree": 0}, "on_each_pair's_order": {"agree": 1, "disagree": 0}}, "all methods": {"on_each_member's_sign": {"agree": 2, "disagree": 0}, "on_each_pair's_order": {"agree": 1, "disagree": 0}}, "HSE06-D3(BJ) against r²SCAN+rVV10": {"on_each_member's_sign": {"agree": 2, "disagree": 0}, "on_each_pair's_order": {"agree": 1, "disagree": 0}, "mean_difference": 0.29, "mean_absolute_difference_as_percent_of_the_mean_size": 5.6, "mean_absolute_difference_in_changes_between_members_as_percent_of_their_mean_size": 0.0}, "rev-vdW-DF2 against r²SCAN+rVV10": {"on_each_member's_sign": {"agree": 2, "disagree": 0}, "on_each_pair's_order": {"agree": 1, "disagree": 0}, "mean_difference": -0.145, "mean_absolute_difference_as_percent_of_the_mean_size": 2.8, "mean_absolute_difference_in_changes_between_members_as_percent_of_their_mean_size": 11.1}, "RPBE against r²SCAN+rVV10": {"on_each_member's_sign": {"agree": 2, "disagree": 0}, "on_each_pair's_order": {"agree": 1, "disagree": 0}, "mean_difference": -0.825, "mean_absolute_difference_as_percent_of_the_mean_size": 15.8, "mean_absolute_difference_in_changes_between_members_as_percent_of_their_mean_size": 6.0}}}, {"quantity": "the reaction energy, in eV", "methods_and_checks": ["Plane-wave PAW DFT on slabs in the DFT code, with no zero-point terms. A learned potential proposed the structures, r²SCAN+rVV10 converged them, and any other method is a single point on those. This sort of step hasn't been checked against measurements. Where 17 of our saddles' energies from the gas were set against experiments, mostly for small molecules on silicon and metals, r²SCAN+rVV10 was off by 0.38 eV on average (70% of their mean size), and too low in 16. On the same structures the error was 0.30 eV (55%) in rev-vdW-DF2, 0.28 eV (51%) in RPBE. RPBE has no dispersion term, so can put a state that dispersion binds, as it does a large adsorbed molecule, far too high. The methods' agreement is therefore also counted without it."], "members": [{"member": "Ge", "note": "Its own record lists a doubt.", "r²SCAN+rVV10": 4.64, "HSE06-D3(BJ)": 4.93, "rev-vdW-DF2": 4.43, "RPBE": 3.78}, {"member": "Si", "note": "Its own record lists a doubt.", "r²SCAN+rVV10": 5.81, "HSE06-D3(BJ)": 6.1, "rev-vdW-DF2": 5.73, "RPBE": 5.02}], "agreement": {"margin": 0.03, "all methods but RPBE": {"on_each_member's_sign": {"agree": 2, "disagree": 0}, "on_each_pair's_order": {"agree": 1, "disagree": 0}}, "all methods": {"on_each_member's_sign": {"agree": 2, "disagree": 0}, "on_each_pair's_order": {"agree": 1, "disagree": 0}}, "HSE06-D3(BJ) against r²SCAN+rVV10": {"on_each_member's_sign": {"agree": 2, "disagree": 0}, "on_each_pair's_order": {"agree": 1, "disagree": 0}, "mean_difference": 0.29, "mean_absolute_difference_as_percent_of_the_mean_size": 5.6, "mean_absolute_difference_in_changes_between_members_as_percent_of_their_mean_size": 0.0}, "rev-vdW-DF2 against r²SCAN+rVV10": {"on_each_member's_sign": {"agree": 2, "disagree": 0}, "on_each_pair's_order": {"agree": 1, "disagree": 0}, "mean_difference": -0.145, "mean_absolute_difference_as_percent_of_the_mean_size": 2.8, "mean_absolute_difference_in_changes_between_members_as_percent_of_their_mean_size": 11.1}, "RPBE against r²SCAN+rVV10": {"on_each_member's_sign": {"agree": 2, "disagree": 0}, "on_each_pair's_order": {"agree": 1, "disagree": 0}, "mean_difference": -0.825, "mean_absolute_difference_as_percent_of_the_mean_size": 15.8, "mean_absolute_difference_in_changes_between_members_as_percent_of_their_mean_size": 6.0}}}]}